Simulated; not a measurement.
{"property": "segregation of a dopant, solute or vacancy to a planar fault", "host": "Al", "host_structure": "fcc", "fault": "intrinsic stacking fault on (1 1 1)", "guest": "S on a site of Al", "series": ["Guests on sites of Al at the intrinsic stacking fault on (1 1 1) in fcc Al"], "definition": "A segregation energy is that of the cell with the guest at a site, less that with it at the reference, 12.7 Å from the fault's middle. A negative one means that the fault binds the guest.", "method": "r²SCAN in VASP 6.6.1, with plane waves and PAW, in a fixed periodic cell of 132 sites, in which the faults lie 25 Å apart and the guest 9.8 Å from its images. The learned potential PET-MAD, which knows no charge, relaxed 15 starts, with the guest or its neighbours pushed off each site. r²SCAN relaxed every atom, from each ideal site and from a form off it, with no shake to break a start's symmetry. It took the PAW files Al and S, and our own optimiser moved the atoms. Any Bader charges are critic2's, on VASP's grid, and any moments are within the PAW spheres. The plane waves had a cutoff of 350 eV, with Gaussian smearing of 0.2 eV, and energies are taken to zero width. It was relaxed on 4×4×1 k-points, and its energy is on 10×10×3. Each final structure was run with and without spin, on the coarser mesh, and the lower state kept. PBEsol and RPBE repeated the main sites as single points on r²SCAN's structures, at 350 and 350 eV. The structures were scaled by 1.007 for PBEsol and 1.018 for RPBE, which brings the pure host to that functional's own volume. There is no spin–orbit coupling, and no vibration or temperature. Neighbours are listed out to 3.44 Å, or to 1.22 times the nearest one's distance if that is more. The clean fault's and the perfect crystal's values are from smaller cells, with their own meshes and cutoffs.", "known_errors": "No segregation energy has been checked directly. The changes that they imply in an intrinsic fault's energy missed their check against four measured alloys of Cu and Ag, with 5 to 10% of solute: all fell, as measured, but the median error was 75% (8 mJ/m²), and the three of Cu fell too far. Wider or longer cells, or denser k-meshes, moved the energies of ten substitutional solutes in nonmagnetic elemental metals by 0.005 eV (5%) on average, and at most by 0.02. Larger cells weren't tried in compounds. A search with three times the starts and no symmetry changed one of 13 cases drawn at random, none of them an interstitial, by over 0.01 eV. That was Ni in TiN, by 0.06, which can leave its site in several directions. A metal's expansion is an estimate, corrected by the finer mesh's stress and a guessed stiffness, and can differ by 0.05 Å from its relaxed structure's. Any checks and tests that are quoted were made in another program, our DFT code, on like cells. On six nonmagnetic solutes in metals, the two programs' segregation energies differed on average by 0.005 eV (6%) in r²SCAN, and 0.006 (9%) in PBEsol and RPBE.", "doubts": ["Some of these results are doubtful; see the notes after them."], "segregation_energy_on_the_site_nearest_the_fault's_middle_eV": {"r2SCAN": -0.339, "PBEsol": -0.237, "RPBE": -0.276}, "agreement": "The methods agree on the sign. They span 0.102, or 36% of their mean size.", "sites": [{"height_ang": -1.17, "segregation_energy_eV": {"r2SCAN": -0.339, "PBEsol": -0.237, "RPBE": -0.276}, "r2SCAN": {"without_the_guest": {"stacking": "hexagonal", "neighbours_ang": "6 Al at 2.821, 3 Al at 2.832, 3 Al at 2.846"}, "neighbours_ang": "2 Al at 2.336, 1 Al at 2.506, 1 Al at 2.511, 2 Al at 2.968, 4 Al at 3.220", "move_off_the_site_ang": 0.87, "bader_charge_e": -1.8, "segregation_on_the_coarser_mesh_eV": -0.236}}, {"height_ang": -3.48, "segregation_energy_eV": {"r2SCAN": -0.087, "PBEsol": -0.048, "RPBE": -0.051}, "r2SCAN": {"without_the_guest": {"stacking": "cubic", "neighbours_ang": "3 Al at 2.816, 6 Al at 2.821, 3 Al at 2.832"}, "neighbours_ang": "3 Al at 2.425, 6 Al at 2.933, 3 Al at 3.369", "move_off_the_site_ang": 0.64, "bader_charge_e": -1.7, "segregation_on_the_coarser_mesh_eV": -0.019}}, {"height_ang": -5.78, "segregation_energy_eV": {"r2SCAN": -0.084}, "r2SCAN": {"without_the_guest": {"stacking": "cubic", "neighbours_ang": "3 Al at 2.816, 9 Al at 2.821"}, "neighbours_ang": "3 Al at 2.433, 6 Al at 2.923, 3 Al at 3.349", "move_off_the_site_ang": 0.63, "bader_charge_e": -1.8, "segregation_on_the_coarser_mesh_eV": -0.031}}, {"height_ang": -10.39, "segregation_energy_eV": {"r2SCAN": 0.009}, "r2SCAN": {"without_the_guest": {"stacking": "cubic", "neighbours_ang": "12 Al at 2.822"}, "neighbours_ang": "1 Al at 2.352, 1 Al at 2.594, 2 Al at 2.603, 1 Al at 2.614, 1 Al at 2.927, 1 Al at 2.954, 1 Al at 3.184, 1 Al at 3.204, 2 Al at 3.212, 1 Al at 3.437", "move_off_the_site_ang": 0.66, "bader_charge_e": -1.8, "segregation_on_the_coarser_mesh_eV": 0.023}}, {"height_ang": -12.69, "role": "the reference", "stands_at_eV": 0.0, "r2SCAN": {"without_the_guest": {"stacking": "cubic", "neighbours_ang": "12 Al at 2.822"}, "neighbours_ang": "1 Al at 2.360, 1 Al at 2.562, 1 Al at 2.570, 1 Al at 2.648, 1 Al at 2.654, 1 Al at 2.928, 1 Al at 2.947, 1 Al at 3.145, 1 Al at 3.173, 1 Al at 3.222, 1 Al at 3.232, 1 Al at 3.421", "move_off_the_site_ang": 0.64, "bader_charge_e": -1.8}}], "change_in_the_fault's_energy_for_each_percent_of_those_sites_mJ_per_m2": {"about": "It's an estimate for dilute guests spread at random, with no segregation. One part sums the energies on the 6 atomic planes of Al nearest the fault, and is uncertain by about 1.3, from the reference alone. The other is from the clean fault's energies in our DFT code under biaxial strains of ±2%, as each per cent changes the lattice by +0.11%, taken as alike along all axes.", "r2SCAN": -23.8, "its_parts": {"from_the_sites": -23.7, "from_the_lattice": 0.0}}, "relaxation_volume_at_the_reference_from_the_cell's_pressure_r2SCAN_ang3": 5.3, "clean_fault_r2SCAN": {"energy_mJ_per_m2": 161, "expansion_along_the_normal_ang": 0.05, "volume_for_each_site_ang3": 15.9}, "perfect_crystal_r2SCAN": {"space_group": "Fm-3m (225)", "unstrained_cell_to_which_the_indices_refer": {"a_ang": 3.989, "b_ang": 3.989, "c_ang": 3.989, "alpha": 90.0, "beta": 90.0, "gamma": 90.0}, "bulk_modulus_at_fixed_shape_and_sites_GPa": 93}, "structures_r2SCAN": {"about": "The atoms are those nearest the guest, in Å from it, with z along the fault's normal.", "cell_ang": [[8.462, -4.885, 0.0], [0.0, 9.771, 0.0], [0.0, 0.0, 25.387]], "at_a_height_of_-1.17_ang": ["S 0.000 0.000 0.000", "Al 0.731 2.219 0.000", "Al 2.287 -0.476 0.000", "Al 0.670 0.387 -2.383", "Al 0.666 0.384 2.391", "Al 0.654 -2.895 0.000", "Al -2.180 2.014 0.000", "Al -0.756 -2.079 -2.339", "Al -2.178 0.385 -2.339", "Al -0.749 -2.089 2.335", "Al -2.184 0.396 2.335", "Al -2.121 -2.843 -0.004", "Al -3.523 -0.415 -0.004", "Al 2.068 -2.065 -2.319", "Al -0.754 2.823 -2.319", "Al 2.059 -2.069 2.333", "Al -0.763 2.817 2.333", "Al 3.514 2.029 -0.006", "Al 2.081 2.824 -2.319", "Al 3.486 0.390 -2.319", "Al 2.082 2.827 2.327", "Al 3.489 0.390 2.327", "Al -0.740 4.467 0.000", "Al 3.499 -2.874 0.000", "Al -3.559 -2.055 2.307", "Al -3.562 -2.057 -2.307", "Al -0.756 -0.437 4.651", "Al -0.752 1.198 -4.649", "Al 0.662 -1.250 -4.649", "Al 0.657 2.014 4.666"], "at_the_reference": ["S 0.000 0.000 0.000", "Al 1.234 -2.012 0.033", "Al -1.722 -1.895 0.062", "Al -0.251 -1.042 -2.336", "Al 1.126 -0.250 2.384", "Al 2.586 0.597 -0.004", "Al -1.706 -0.246 2.367", "Al 1.167 1.417 -2.306", "Al -3.089 0.590 0.027", "Al -1.688 1.416 -2.284", "Al 1.129 3.018 0.026", "Al -0.282 2.217 2.335", "Al -1.660 2.990 0.027", "Al -0.278 -2.696 2.346", "Al 2.569 -1.046 -2.288", "Al -3.055 -1.033 -2.262", "Al 2.519 2.180 2.316", "Al -0.272 -4.302 0.025", "Al 1.147 -3.485 -2.281", "Al 3.963 -1.860 0.032", "Al 2.549 -2.685 2.340", "Al -3.093 2.193 2.325", "Al -0.257 3.839 -2.270", "Al -1.658 -3.473 -2.270", "Al 3.940 -0.248 2.329", "Al -3.118 -2.697 2.338", "Al 1.153 -0.225 -4.600", "Al -0.281 -1.057 4.658", "Al 3.993 1.412 -2.281", "Al -1.673 -0.223 -4.601"]}, "notes_on_the_results": {"doubts": ["The lowest form found isn't the same at every site, so a lower one may have been missed at some.", "The guest lies 0.64 Å off its site at the reference, and not every direction was tried at each site. "]}, "run_times": ["r²SCAN relaxation of the perfect crystal, in VASP (1 atoms): 258 s on 16 vCPUs (AMD EPYC).", "r²SCAN relaxation of a fault, with single points of it and of the perfect crystal, in VASP (11 atoms): 968 s on 32 vCPUs (AMD EPYC).", "a search of a guest's sites and forms on the learned potential PET-MAD (132 atoms): 61 s on 16 vCPUs (AMD EPYC).", "r²SCAN runs of the wide cell without a guest, in VASP, 2 runs (132 atoms): 2,829 to 4,060 s each on 32 vCPUs (AMD EPYC).", "r²SCAN relaxation and single point of a guest at one site, in VASP, 10 runs (132 atoms): 3,123 to 15,423 s each on 32 vCPUs (AMD EPYC).", "PBEsol search for the perfect crystal's volume, in VASP (1 atoms): 50 s on 16 vCPUs (AMD EPYC).", "PBEsol single points on r²SCAN's structures, in VASP, 3 runs (132 atoms): 2,287 to 5,303 s each on 32 vCPUs (AMD EPYC).", "RPBE search for the perfect crystal's volume, in VASP (1 atoms): 55 s on 16 vCPUs (AMD EPYC).", "RPBE single points on r²SCAN's structures, in VASP, 3 runs (132 atoms): 2,833 to 8,680 s each on 32 vCPUs (AMD EPYC, Intel Xeon)."]}